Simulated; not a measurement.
{"formula": "Sr3Nb4O12", "space_group": "Im-3", "property": "surface energy and work function", "of": {"face": "(2 1 1)", "terminations": ["O (out of SrNb2O2), with O (out of 3 O) at 0.73 Å and O at 0.87 Å beneath it as cut", "2 O (out of 3 O), with SrNb2O (out of SrNb2O2) at 0.75 Å and 3 O at 1.48 Å beneath it as cut"]}, "method": {"name": "r²SCAN on a slab", "program": "dft", "known_error": "In our r²SCAN tests, work functions were 0.2 eV too low on average and up to 0.7 (37 faces of 16 crystals), and five elements' mean surface energies within 21% of measurement; compounds' are untested."}, "notes": ["The surface stress is rough: in our test on one face of a metal, it went from 0.8 to 1.9 N/m with the mesh and the thickness.", "The cut isn't flat, but goes round some atoms.", "The cut breaks 20.4 Sr–O (2.71 to 2.94 Å) and 10.2 Nb–O (2.00 Å) bonds per nm², for the two new faces together.", "The slab's two sides differ, so its energy and stress are their means, and any pair of numbers is in the order of the terminations.", "The slab is bare and stoichiometric. A learned potential (PET-OMat) chose its cut and starting positions, from which r²SCAN relaxed it, with its middle held. A reconstruction may have been missed, and no other thickness was tried."], "caution": "Some of these results are doubtful; see the notes after them.", "values": {"mean_surface_energy_J_per_m2": 1.46, "work_function_eV": [3.18, 3.79], "mean_tensile_surface_stress_averaged_over_directions_N_per_m": 0.4, "outer_atoms_move_out_from_slab_middle_A": [{"O": -0.28}, {"O": {"least": -0.33, "greatest": 0.69}}]}, "structure": {"cell": {"a": 7.994}, "sites": [["Sr", "6b", 0, 0.5, 0.5], ["Nb", "8c", 0.25, 0.25, 0.25], ["O", "24g", 0, 0.2458, 0.2661]], "relaxed_in": "r²SCAN", "starting_structure": "a calculated one from the Alexandria database", "slab": {"atoms": 76, "thickness_A": 13.1, "surface_cell": {"a": 6.92, "b": 11.31, "gamma": 90.0}}}, "ground_state": {"method": "r²SCAN", "program": "dft", "energy_above_hull_meV_per_atom": 2, "magnetic_order": "none"}, "notes_on_the_results": {"notes": ["Relaxing moves O atoms by up to 2.3 Å, so the values are of a face that has rearranged, and may no longer end as it was cut.", "Another cut of this face gives 1.55 J/m², as the mean of its two sides."]}, "run_times": {"this_property": ["The learned potential PET-OMat, first guess at the structure, which DFT may not use (19 atoms): 11 s on 4 vCPUs (AMD EPYC).", "The learned potential PET-OMat, screening and relaxations of candidate slabs, 4 runs: from 1.9 min (at most 112 atoms, 1 face) to 3.2 min (at most 200 atoms, 2 faces) on 16 vCPUs, summing to 11 min.", "r²SCAN relaxation in a fixed cell, 3 runs (cell with vacuum): from 66 s (57 atoms, 25 k-points, 7 steps) to 4.5 min (76 atoms, 24 k-points, 9 steps) on 16 vCPUs (AMD EPYC), summing to 6.7 min.", "r²SCAN single point, 5 runs: from 2.0 min (57 atoms, 49 k-points, cell with vacuum) to 14 min (38 atoms, 64 k-points, cell with vacuum) on 4 vCPUs, summing to 28 min.", "r²SCAN single point (76 atoms, 40 k-points, cell with vacuum): 9 s on one H100 GPU.", "r²SCAN relaxation in a fixed cell, 2 runs (76 atoms, cell with vacuum): 3.9 min (18 k-points, 8 steps) and 6.5 min (24 k-points, 12 steps) on 16 vCPUs (AMD EPYC).", "r²SCAN single point, 3 runs: from 2.1 min to 3.2 min (both of those: 76 atoms, 40 k-points, cell with vacuum) on 16 vCPUs (AMD EPYC), summing to 7.7 min.", "Together these used 11 vCPU-hours and 9 s of an H100.", "These runs were for 5 cuts of its faces together."]}}